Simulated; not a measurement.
{"formula": "LaMo(PO4)2", "space_group": "P-3m1", "property": "refractive index and optical absorption", "method": {"name": "r²SCAN+U by independent particles, moved to HSE06's gap, without excitons, local fields, phonons or spin–orbit coupling", "program": "dft", "known_error": "We have no test on magnets, and in our tests on 54 other crystals with direct gaps over 1.2 eV, it missed the refractive index measured below the gap by 3% on average."}, "notes": ["In a magnet one shift for all transitions is crude, and those within an ion's own shell, which colour many such crystals, are missing. r²SCAN+U misplaces the f levels of La, so the transitions from or to them are unreliable.", "The onsets share the error of HSE06's gap. In our one test on a magnet of a 4d or 5d metal HSE06's gap was about 2 eV wider than the measured one, and in 44 magnetic insulators of 3d metals it missed by 0.7 eV on average.", "The remaining notes are on the crystal's structure and ground state.", "A non-collinear magnetic order, of which none was calculated, may be lower.", "The gap in r²SCAN+U may be too narrow, but a U on Mo or W can also open a gap in a crystal that is really a metal.", "r²SCAN+U can choose the wrong magnetic order, or give one to a crystal that really has none."], "caution": "Some of these results are doubtful; see the notes after them.", "structure": {"cell": {"a": 5.149, "c": 7.054}, "sites": [["La", "1a", 0, 0, 0], ["Mo", "1b", 0, 0, 0.5], ["P", "2d", "1/3", "2/3", 0.2252], ["O", "2d", "1/3", "2/3", 0.0093], ["O", "6i", 0.1702, 0.8298, 0.2941]], "relaxed_in": "r²SCAN+U (U = 2.7 eV on Mo)", "starting_structure": "a calculated one from the Alexandria database"}, "values": {"refractive_index_at_long_wavelengths": 1.82, "electronic_permittivity": 3.31, "refractive_index_at_589_nm": 1.85, "refractive_index_at_589_nm_by_polarisation": {"across c": 1.83, "along c": 1.88}, "birefringence_at_long_wavelengths": 0.05, "birefringence_at_589_nm": 0.052, "abbe_number": 36, "onset_of_direct_absorption_at_1_per_μm_eV": 4.04, "onset_above_band_gap_eV": 0.43, "onset_of_direct_absorption_at_10_per_μm_eV": 4.93, "direct_absorption_at_589_nm_per_μm": 0, "efficiency_of_an_ideal_solar_cell_0.5_μm_thick_by_direct_absorption_percent": 0.1}, "ground_state": {"method": "r²SCAN+U", "program": "dft", "energy_above_hull_meV_per_atom": 49, "magnetic_order": "antiferromagnetic"}, "notes_on_the_results": {"notes": ["Every transition is moved up by 0.03 eV, which makes the least direct gap 3.82 eV, as in HSE06. The band gap in HSE06 is 3.62 eV, and without phonons nothing is absorbed between the two.", "The transition across r²SCAN+U's least direct gap is weak: its Kane energy 2|p|²/m is 0.01 eV, as a mean over polarisations (0.00 across c and 0.03 along c). That is summed over the 3 transitions within about 0.03 eV of the lowest. The first transition at that point whose mean Kane energy is 1 eV or more lies 2.48 eV higher.", "Some polarisation reaches 1 per μm at 3.91 eV, and at 4.05 eV all of them do, a spread of 0.14 eV. By axis, it is first reached at 4.05 eV across c and 3.91 eV along c. In between, the strongest absorption falls back to 0.85 per μm, at 4.02 eV.", "Up to 11 eV, the mean ε₂, smoothed, has peaks of 0.27 at 4.2 eV, 2.5 at 6.7 eV, 3.6 at 8.1 eV and 3.1 at 10.3 eV.", "The order of its spins splits polarisations that the given structure makes alike, so the spread of the onsets is unsure, and the birefringence may owe something to that order.", "HSE06 can hold up moments and open a false gap in a compound of a 4d or 5d metal that is really a metal, as many ruthenates and molybdates are."]}, "run_times": {"this_property": ["HSE06 single point with band energies (24 atoms, 30 k-points, bands at 7 k-points, spin-polarised): 59 s on 16 vCPUs (AMD EPYC).", "PBEsol+U single point (24 atoms, 9 k-points, spin-polarised): 8 s on 4 vCPUs (AMD EPYC).", "HSE06 single point (24 atoms, 30 k-points, spin-polarised): 3.2 min on 16 vCPUs (AMD EPYC).", "r²SCAN+U single point with independent-particle optics, 2 runs (24 atoms, 144 k-points, spin-polarised): 34 s (1 k-point for the optics, 75 empty bands) and 18 min (105 empty bands) on 16 vCPUs (AMD EPYC).", "Together these used 6.1 vCPU-hours."]}}